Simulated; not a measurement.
{"material": "YSn₃ on diamond(111)", "family": "contacts to diamond", "design": {"semiconductor": "diamond", "face": "(111)", "contact": "YSn3", "termination": null}, "name": "YSn₃ on diamond(111)", "semiconductor": "diamond", "semiconductor_face": "(111)", "contact": "YSn3", "contact_structure": "relaxed from COD 4343790", "contact_space_group": "Pm-3m", "spin": "none, so any magnetic order is left out", "terminating_element": null, "segregated_element": null, "method": "Periodic cells of alternating semiconductor and contact, each with two interfaces and its own orientation of the contact, which takes the strain. The learned potential PET-MAD chose each cell's endings and arrangement. Our DFT code then relaxed all but the semiconductor's middle in r²SCAN (PAW, 480 eV). A barrier joins r²SCAN's Fermi level to the bulk's HSE06 band edges through the electrostatic potential in that middle, with spin–orbit coupling in the valence edge. It and the interface energy are means of the cell's two interfaces. The interface energy is against the bulk semiconductor and the strained contact, whose strain energy is the learned potential's, at the chemical potentials given, which are in the middle of any range that is left free, and against the pure element for any added atoms. That with no reservoir has each cell at the potentials that favour it least, of those that the two crystals allow. A relaxation has settled once its forces are under 0.12 eV/Å and the next step promises under 0.03 eV, or once they are under 0.35 eV/Å and two steps have gained under 0.03 eV.", "check_against_measurements": {"summary": "This method failed its comparison with measurements on such contacts. Against published hole barriers of 38 contacts on bare or terminated diamond, it was 0.62 eV off (root mean square), and 0.31 eV too high on average. The difference between two contacts or terminations was 0.66 eV off, which ties with the 0.67 eV of predicting none. Compounds and interface energies are unchecked. That comparison came before terminated faces were made to keep their order, and a rerun of most of those cases was no better. The calculated gap is 5.30 eV, against a measured 5.47 (as quoted by Baumann and Nemanich, Journal of Applied Physics 83, 2072, 1998). So these values are this method's, and aren't known to be a real contact's.", "properties": {}}, "notes": ["every interface is clean and at 0 K; the search lets the outer 3 to 4 Å of each crystal mix, which for a reactive metal can take up most or all of the contact, as that may be only 11 Å thick", "the search is short and can miss the lowest arrangement, and the barriers have no image lowering or band bending", "the k-mesh is shifted to leave out the zone's centre, so states at a band's very edge aren't sampled; a negative barrier means that the Fermi level lies in the band, and its size is rough", "VASP supplied the band edges' small steps from the k-mesh to the true extrema, and the spin–orbit shift"], "electron_barrier_eV": 4.07, "hole_barrier_eV": 1.23, "hse06_band_gap_eV": 5.3, "interface_energy_J_per_m2": 2.72, "interface_energy_with_no_reservoir_J_per_m2": 3.14, "values_are": "means over the cells", "cells_without_a_result": 0, "barrier_standard_error_eV": 0.1, "barrier_standard_error_is": "from the 0.14 eV by which such a contact's cells usually scatter", "chemical_potentials_against_the_elements_eV": {"C": 0.0, "Y": -1.0, "Sn": -0.33}, "cells": [{"contact_face": "(111)", "contact_strains_percent": [0.3, 0.3], "area_angstrom2": 38.4, "formula": "C140Sn16Y8", "electron_barrier_eV": 4.03, "hole_barrier_eV": 1.26, "interface_energy_J_per_m2": 2.56, "k_mesh": [6, 6, 1], "largest_force_eV_per_angstrom": 0.271, "relaxation_settled": true, "thickest_mixed_layer_angstrom": 0.0, "contact_atoms": 24, "contact_atoms_over_3.6_angstrom_from_the_semiconductors": 16, "structure_from_the_learned_potential": {"lattice_angstrom": [[-1.259, 6.541, 0.0], [-5.035, -4.361, 0.0], [-0.032, 3.707, 36.837]], "species": ["Sn", "Sn", "Sn", "Y", "Sn", "Y", "Sn", "Y", "C", "C", "C", "C", "C", "C", "C", "C", "C", "C", "C", "C", "C", "C", "C", "C", "C", "C", "C", "C", "C", "C", "C", "C", "C", "C", "C", "C", "C", "C", "C", "C", "C", "C", "C", "C", "C", "C", "C", "C", "C", "C", "C", "C", "C", "C", "C", "C", "C", "C", "C", "C", "C", "C", "C", "C", "C", "C", "C", "C", "C", "C", "C", "C", "C", "C", "C", "C", "C", "C", "C", "C", "C", "C", "C", "C", "C", "C", "C", "C", "C", "C", "C", "C", "C", "C", "C", "C", "C", "C", "C", "C", "C", "C", "C", "C", "C", "C", "C", "C", "C", "C", "C", "C", "C", "C", "C", "C", "C", "C", "C", "C", "C", "C", "C", "C", "C", "C", "C", "C", "C", "C", "C", "C", "C", "C", "C", "C", "C", "C", "C", "C", "C", "C", "C", "C", "C", "C", "C", "C", "Y", "Sn", "Y", "Sn", "Y", "Sn", "Sn", "Sn", "Sn", "Y", "Sn", "Sn", "Sn", "Y", "Sn", "Sn"], "cartesian_positions_angstrom": [[-3.078, -0.44, -15.455], [-1.158, 4.968, -15.256], [-3.625, 2.852, -15.282], [-0.51, 1.651, -15.576], [-3.737, -2.225, -12.826], [-4.179, 0.939, -12.638], [-1.144, -0.029, -12.589], [-1.84, 3.275, -12.443], [-3.755, 2.186, -10.558], [-5.069, -0.011, -10.554], [-3.772, -2.179, -10.524], [-2.51, 0.005, -10.519], [-0.013, -0.002, -10.506], [-2.519, 4.369, -10.488], [-1.256, 2.167, -10.476], [-3.779, 0.724, -10.083], [-5.025, 2.903, -10.08], [-2.511, -1.453, -10.063], [-5.041, -1.46, -10.053], [-2.518, 2.905, -10.028], [-1.268, 5.086, -10.028], [-1.262, 0.736, -10.01], [-5.037, 2.909, -8.473], [-3.773, 0.732, -8.47], [-5.028, -1.449, -8.47], [-2.529, -1.446, -8.468], [-1.256, 5.093, -8.459], [-2.516, 2.913, -8.455], [-1.263, 0.724, -8.45], [-3.78, 3.64, -7.965], [-5.032, 1.456, -7.967], [-2.518, 1.46, -7.956], [-3.781, -0.72, -7.958], [-1.252, 3.638, -7.959], [-5.036, -2.904, -7.96], [-1.262, -0.73, -7.952], [-3.782, 3.634, -6.417], [-2.519, 1.456, -6.412], [-1.258, 3.636, -6.415], [-3.775, -0.719, -6.412], [-5.038, 1.461, -6.418], [-5.03, -2.906, -6.415], [-1.262, -0.73, -6.411], [-3.776, -2.174, -5.899], [-3.779, 2.18, -5.902], [-2.52, 4.358, -5.904], [-1.256, 2.183, -5.906], [-5.035, 0.006, -5.904], [-1.264, 6.544, -5.902], [-2.517, 0.004, -5.896], [-3.778, 2.178, -4.364], [-3.776, -2.18, -4.358], [-2.515, 4.359, -4.363], [-5.038, 0.0, -4.361], [-1.26, 2.183, -4.366], [-2.519, 0.0, -4.357], [-5.036, -4.36, -4.361], [-5.036, -1.455, -3.851], [-1.261, 5.09, -3.849], [-3.779, 0.727, -3.849], [-5.034, 2.906, -3.851], [-1.259, 0.73, -3.852], [-2.52, 2.905, -3.852], [-2.514, -1.455, -3.851], [-5.036, -1.454, -2.313], [-1.259, 5.088, -2.313], [-3.777, 0.727, -2.313], [-5.036, 2.907, -2.313], [-1.259, 0.727, -2.313], [-2.518, 2.907, -2.313], [-2.518, -1.454, -2.313], [-3.777, -0.727, -1.799], [-5.036, 1.454, -1.799], [-2.518, 1.454, -1.799], [-3.777, 3.634, -1.799], [-5.036, -2.907, -1.799], [-1.259, 3.634, -1.799], [-1.259, -0.727, -1.799], [-3.777, -0.727, -0.257], [-5.036, 1.454, -0.257], [-2.518, 1.454, -0.257], [-3.777, 3.634, -0.257], [-5.036, -2.907, -0.257], [-1.259, 3.634, -0.257], [-1.259, -0.727, -0.257], [-2.518, 0.0, 0.257], [-3.777, 2.18, 0.257], [-1.259, 2.18, 0.257], [-2.518, 4.361, 0.257], [-3.777, -2.18, 0.257], [-5.036, 0.0, 0.257], [-1.259, 6.541, 0.257], [-2.518, 0.0, 1.799], [-3.777, 2.18, 1.799], [-1.259, 2.18, 1.799], [-2.518, 4.361, 1.799], [-3.777, -2.18, 1.799], [-5.036, 0.0, 1.799], [-1.259, 6.541, 1.799], [-1.259, 0.727, 2.313], [-2.518, 2.907, 2.313], [-5.036, -1.454, 2.313], [-1.259, 5.088, 2.313], [-2.518, -1.454, 2.313], [-3.777, 0.727, 2.313], [-5.036, 2.907, 2.313], [-1.261, 0.729, 3.854], [-2.521, 2.906, 3.846], [-5.032, -1.455, 3.854], [-1.259, 5.09, 3.852], [-2.513, -1.45, 3.85], [-3.78, 0.725, 3.857], [-5.036, 2.907, 3.852], [-2.522, 1.458, 4.368], [-3.77, -0.731, 4.363], [-1.256, -0.725, 4.368], [-5.036, -2.909, 4.37], [-5.036, 1.455, 4.369], [-1.263, 3.631, 4.363], [-3.775, 3.636, 4.368], [-3.775, -0.733, 5.902], [-1.26, 3.626, 5.914], [-5.031, 1.456, 5.911], [-2.523, 1.456, 5.919], [-3.783, 3.635, 5.917], [-5.04, -2.907, 5.917], [-1.256, -0.726, 5.912], [-5.031, -0.003, 6.4], [-2.52, 4.359, 6.41], [-2.518, 0.001, 6.408], [-3.785, -2.186, 6.422], [-5.031, -4.355, 6.414], [-1.261, 2.173, 6.433], [-3.779, 2.183, 6.429], [-5.056, 0.01, 7.956], [-2.527, -0.002, 7.974], [-2.524, 4.363, 7.983], [-1.273, 6.544, 7.997], [-3.787, -2.167, 8.014], [-3.783, 2.192, 8.032], [-1.267, 2.186, 8.043], [-1.254, 5.093, 8.43], [-2.533, -1.447, 8.439], [-3.791, 0.716, 8.461], [-5.044, -1.433, 8.476], [-5.048, 2.919, 8.478], [-1.277, 0.701, 8.512], [-2.524, 2.932, 8.518], [-2.503, 5.123, 10.408], [-4.341, -0.296, 10.547], [-1.685, 1.915, 10.611], [-5.009, 2.92, 10.797], [-5.462, 1.062, 13.537], [-3.051, 3.36, 13.22], [-2.372, -0.002, 13.246], [-4.982, -2.206, 13.435], [-0.596, 0.39, 16.036], [-3.016, -1.858, 16.007], [-1.186, 3.576, 16.065], [-3.707, 1.422, 16.153], [-4.32, -0.362, 18.673], [-1.755, 1.809, 18.79], [-4.946, 2.928, 18.742], [-2.536, 5.074, 18.76]]}, "structure_relaxed_in_r2scan": {"lattice_angstrom": [[-1.259, 6.541, 0.0], [-5.035, -4.361, 0.0], [-0.109, 3.92, 36.914]], "species": ["Sn", "Sn", "Sn", "Y", "Sn", "Y", "Sn", "Y", "C", "C", "C", "C", "C", "C", "C", "C", "C", "C", "C", "C", "C", "C", "C", "C", "C", "C", "C", "C", "C", "C", "C", "C", "C", "C", "C", "C", "C", "C", "C", "C", "C", "C", "C", "C", "C", "C", "C", "C", "C", "C", "C", "C", "C", "C", "C", "C", "C", "C", "C", "C", "C", "C", "C", "C", "C", "C", "C", "C", "C", "C", "C", "C", "C", "C", "C", "C", "C", "C", "C", "C", "C", "C", "C", "C", "C", "C", "C", "C", "C", "C", "C", "C", "C", "C", "C", "C", "C", "C", "C", "C", "C", "C", "C", "C", "C", "C", "C", "C", "C", "C", "C", "C", "C", "C", "C", "C", "C", "C", "C", "C", "C", "C", "C", "C", "C", "C", "C", "C", "C", "C", "C", "C", "C", "C", "C", "C", "C", "C", "C", "C", "C", "C", "C", "C", "C", "C", "C", "C", "Y", "Sn", "Y", "Sn", "Y", "Sn", "Sn", "Sn", "Sn", "Y", "Sn", "Sn", "Sn", "Y", "Sn", "Sn"], "cartesian_positions_angstrom": [[-2.704, -0.625, -15.428], [-0.906, 4.907, -15.303], [-3.354, 2.741, -15.309], [-0.243, 1.627, -15.533], [-3.632, -2.288, -12.786], [-3.936, 0.854, -12.649], [-0.857, 0.042, -12.632], [-1.717, 3.32, -12.441], [-3.767, 2.192, -10.545], [-5.064, -0.011, -10.558], [-3.777, -2.181, -10.507], [-2.512, -0.002, -10.507], [-0.017, -0.002, -10.492], [-2.534, 4.373, -10.483], [-1.247, 2.153, -10.483], [-3.781, 0.722, -10.102], [-5.034, 2.904, -10.077], [-2.524, -1.452, -10.063], [-5.038, -1.457, -10.054], [-2.52, 2.902, -10.052], [-1.27, 5.087, -10.054], [-1.27, 0.724, -10.01], [-5.041, 2.906, -8.486], [-3.778, 0.731, -8.478], [-5.032, -1.453, -8.474], [-2.526, -1.452, -8.474], [-1.26, 5.088, -8.471], [-2.518, 2.909, -8.47], [-1.269, 0.726, -8.462], [-3.782, 3.633, -7.976], [-5.037, 1.454, -7.981], [-2.521, 1.456, -7.964], [-3.78, -0.722, -7.977], [-1.258, 3.633, -7.974], [-5.04, -2.908, -7.969], [-1.264, -0.729, -7.97], [-3.779, 3.636, -6.424], [-2.525, 1.454, -6.414], [-1.261, 3.637, -6.424], [-3.779, -0.725, -6.424], [-5.036, 1.453, -6.426], [-5.035, -2.904, -6.424], [-1.26, -0.73, -6.426], [-3.777, -2.179, -5.91], [-3.781, 2.182, -5.909], [-2.52, 4.362, -5.909], [-1.261, 2.183, -5.914], [-5.037, 0.0, -5.913], [-1.261, 6.542, -5.916], [-2.519, -0.004, -5.913], [-3.78, 2.18, -4.365], [-3.78, -2.18, -4.366], [-2.518, 4.362, -4.366], [-5.036, 0.001, -4.369], [-1.261, 2.18, -4.37], [-2.518, -0.001, -4.37], [-5.038, -4.36, -4.372], [-5.039, -1.452, -3.855], [-1.258, 5.09, -3.855], [-3.776, 0.725, -3.854], [-5.039, 2.907, -3.854], [-1.261, 0.727, -3.855], [-2.52, 2.907, -3.855], [-2.52, -1.455, -3.855], [-5.036, -1.454, -2.313], [-1.259, 5.088, -2.313], [-3.777, 0.727, -2.313], [-5.036, 2.907, -2.313], [-1.259, 0.727, -2.313], [-2.518, 2.907, -2.313], [-2.518, -1.454, -2.313], [-3.777, -0.727, -1.799], [-5.036, 1.454, -1.799], [-2.518, 1.454, -1.799], [-3.777, 3.634, -1.799], [-5.036, -2.907, -1.799], [-1.259, 3.634, -1.799], [-1.259, -0.727, -1.799], [-3.777, -0.727, -0.257], [-5.036, 1.454, -0.257], [-2.518, 1.454, -0.257], [-3.777, 3.634, -0.257], [-5.036, -2.907, -0.257], [-1.259, 3.634, -0.257], [-1.259, -0.727, -0.257], [-2.518, 0.0, 0.257], [-3.777, 2.18, 0.257], [-1.259, 2.18, 0.257], [-2.518, 4.361, 0.257], [-3.777, -2.18, 0.257], [-5.036, 0.0, 0.257], [-1.259, 6.541, 0.257], [-2.518, 0.0, 1.799], [-3.777, 2.18, 1.799], [-1.259, 2.18, 1.799], [-2.518, 4.361, 1.799], [-3.777, -2.18, 1.799], [-5.036, 0.0, 1.799], [-1.259, 6.541, 1.799], [-1.259, 0.727, 2.313], [-2.518, 2.907, 2.313], [-5.036, -1.454, 2.313], [-1.259, 5.088, 2.313], [-2.518, -1.454, 2.313], [-3.777, 0.727, 2.313], [-5.036, 2.907, 2.313], [-1.262, 0.728, 3.857], [-2.521, 2.905, 3.855], [-5.038, -1.459, 3.855], [-1.261, 5.084, 3.857], [-2.516, -1.454, 3.855], [-3.78, 0.725, 3.854], [-5.032, 2.907, 3.857], [-2.521, 1.453, 4.368], [-3.776, -0.731, 4.362], [-1.257, -0.726, 4.369], [-5.036, -2.911, 4.367], [-5.037, 1.454, 4.368], [-1.262, 3.627, 4.363], [-3.776, 3.635, 4.372], [-3.777, -0.731, 5.905], [-1.262, 3.626, 5.911], [-5.038, 1.453, 5.914], [-2.523, 1.449, 5.921], [-3.781, 3.635, 5.926], [-5.04, -2.908, 5.92], [-1.257, -0.725, 5.918], [-5.038, -0.01, 6.397], [-2.516, 4.363, 6.413], [-2.518, -0.002, 6.416], [-3.786, -2.181, 6.418], [-5.034, -4.357, 6.422], [-1.266, 2.172, 6.423], [-3.777, 2.18, 6.431], [-5.039, -0.011, 7.94], [-2.524, -0.011, 7.992], [-2.51, 4.358, 7.996], [-1.248, 6.541, 8.008], [-3.78, -2.182, 8.011], [-3.775, 2.183, 8.025], [-1.26, 2.172, 8.04], [-1.222, 5.084, 8.425], [-2.534, -1.459, 8.426], [-3.784, 0.711, 8.434], [-5.034, -1.452, 8.439], [-5.03, 2.913, 8.463], [-1.262, 0.688, 8.506], [-2.523, 2.925, 8.494], [-2.497, 5.199, 10.381], [-4.327, -0.013, 10.542], [-1.508, 2.051, 10.584], [-4.862, 2.981, 10.769], [-5.332, 1.065, 13.468], [-2.892, 3.426, 13.274], [-2.168, 0.135, 13.233], [-4.661, -2.101, 13.345], [-0.435, 0.458, 15.998], [-2.916, -1.752, 16.094], [-1.049, 3.691, 16.096], [-3.597, 1.486, 16.098], [-4.201, -0.245, 18.771], [-1.663, 1.848, 18.759], [-4.788, 3.012, 18.807], [-2.343, 5.159, 18.822]]}}, {"contact_face": "(111)", "contact_strains_percent": [0.3, 0.3], "area_angstrom2": 38.4, "formula": "C140Sn17Y7", "electron_barrier_eV": 4.1, "hole_barrier_eV": 1.2, "interface_energy_J_per_m2": 2.88, "rough_electron_barriers_at_the_semiconductors_upper_and_lower_faces_from_the_field_in_its_middle_eV": [4.17, 4.03], "k_mesh": [6, 6, 1], "largest_force_eV_per_angstrom": 0.262, "relaxation_settled": true, "thickest_mixed_layer_angstrom": 0.0, "contact_atoms": 24, "contact_atoms_over_3.6_angstrom_from_the_semiconductors": 16, "structure_from_the_learned_potential": {"lattice_angstrom": [[-1.259, 6.541, 0.0], [-5.035, -4.361, 0.0], [-2.001, -4.015, 36.942]], "species": ["Sn", "Sn", "Sn", "Y", "Sn", "Y", "Sn", "Y", "C", "C", "C", "C", "C", "C", "C", "C", "C", "C", "C", "C", "C", "C", "C", "C", "C", "C", "C", "C", "C", "C", "C", "C", "C", "C", "C", "C", "C", "C", "C", "C", "C", "C", "C", "C", "C", "C", "C", "C", "C", "C", "C", "C", "C", "C", "C", "C", "C", "C", "C", "C", "C", "C", "C", "C", "C", "C", "C", "C", "C", "C", "C", "C", "C", "C", "C", "C", "C", "C", "C", "C", "C", "C", "C", "C", "C", "C", "C", "C", "C", "C", "C", "C", "C", "C", "C", "C", "C", "C", "C", "C", "C", "C", "C", "C", "C", "C", "C", "C", "C", "C", "C", "C", "C", "C", "C", "C", "C", "C", "C", "C", "C", "C", "C", "C", "C", "C", "C", "C", "C", "C", "C", "C", "C", "C", "C", "C", "C", "C", "C", "C", "C", "C", "C", "C", "C", "C", "C", "C", "Sn", "Y", "Sn", "Sn", "Y", "Sn", "Sn", "Sn", "Sn", "Sn", "Y", "Sn", "Sn", "Sn", "Y", "Sn"], "cartesian_positions_angstrom": [[-1.333, 1.395, -15.453], [-3.717, -0.805, -15.353], [-4.406, 2.606, -15.306], [-1.753, 4.683, -15.567], [-0.096, -0.021, -12.83], [-3.329, 0.999, -12.65], [-0.687, 3.145, -12.604], [-3.818, 4.325, -12.456], [-2.521, -0.024, -10.562], [-3.77, 2.213, -10.56], [-5.041, -0.013, -10.538], [-1.249, 6.541, -10.526], [-1.26, 2.195, -10.507], [-2.511, 4.357, -10.499], [-3.785, -2.182, -10.48], [-3.778, 0.725, -10.092], [-1.262, 0.722, -10.088], [-1.262, 5.083, -10.071], [-5.03, 2.913, -10.051], [-2.515, -1.456, -10.031], [-2.516, 2.917, -10.03], [-5.026, -1.458, -10.018], [-3.774, 0.727, -8.479], [-1.255, 0.722, -8.48], [-1.254, 5.092, -8.474], [-2.526, -1.455, -8.461], [-5.038, 2.9, -8.468], [-2.525, 2.905, -8.464], [-5.047, -1.448, -8.458], [-2.515, 1.451, -7.971], [-5.03, 1.452, -7.969], [-5.034, -2.907, -7.967], [-3.782, 3.632, -7.96], [-1.262, -0.733, -7.969], [-3.784, -0.725, -7.962], [-1.271, 3.637, -7.953], [-3.783, 3.628, -6.415], [-5.035, 1.452, -6.419], [-2.511, 1.447, -6.419], [-5.036, -2.915, -6.422], [-1.259, -0.724, -6.419], [-3.78, -0.72, -6.414], [-1.266, 3.638, -6.412], [-3.78, -2.178, -5.907], [-6.296, 2.178, -5.9], [-3.772, 2.172, -5.905], [-2.519, -0.002, -5.901], [-5.041, 0.0, -5.903], [-2.525, 4.363, -5.907], [-1.253, 2.181, -5.908], [-3.777, 2.182, -4.365], [-6.292, 2.182, -4.362], [-3.777, -2.18, -4.366], [-2.52, 0.003, -4.364], [-5.04, 0.001, -4.364], [-2.521, 4.361, -4.366], [-1.259, 2.182, -4.366], [-5.035, -1.454, -3.854], [-1.262, 5.09, -3.854], [-3.78, 0.728, -3.856], [-5.035, 2.908, -3.855], [-1.26, 0.728, -3.855], [-2.519, 2.908, -3.856], [-2.519, -1.451, -3.855], [-5.036, -1.454, -2.313], [-1.259, 5.088, -2.313], [-3.777, 0.727, -2.313], [-5.036, 2.907, -2.313], [-1.259, 0.727, -2.313], [-2.518, 2.907, -2.313], [-2.518, -1.454, -2.313], [-3.777, -0.727, -1.799], [-5.036, 1.454, -1.799], [-2.518, 1.454, -1.799], [-3.777, 3.634, -1.799], [-5.036, -2.907, -1.799], [-1.259, 3.634, -1.799], [-1.259, -0.727, -1.799], [-3.777, -0.727, -0.257], [-5.036, 1.454, -0.257], [-2.518, 1.454, -0.257], [-3.777, 3.634, -0.257], [-5.036, -2.907, -0.257], [-1.259, 3.634, -0.257], [-1.259, -0.727, -0.257], [-2.518, 0.0, 0.257], [-3.777, 2.18, 0.257], [-1.259, 2.18, 0.257], [-2.518, 4.361, 0.257], [-3.777, -2.18, 0.257], [-5.036, 0.0, 0.257], [-1.259, 6.541, 0.257], [-2.518, 0.0, 1.799], [-3.777, 2.18, 1.799], [-1.259, 2.18, 1.799], [-2.518, 4.361, 1.799], [-3.777, -2.18, 1.799], [-5.036, 0.0, 1.799], [-1.259, 6.541, 1.799], [-1.259, 0.727, 2.313], [-2.518, 2.907, 2.313], [-5.036, -1.454, 2.313], [-1.259, 5.088, 2.313], [-2.518, -1.454, 2.313], [-3.777, 0.727, 2.313], [-5.036, 2.907, 2.313], [-1.261, 0.728, 3.853], [-2.516, 2.913, 3.857], [-5.037, -1.45, 3.855], [-1.26, 5.085, 3.856], [-2.519, -1.456, 3.854], [-3.778, 0.73, 3.856], [-5.035, 2.908, 3.858], [-5.036, -2.904, 4.369], [-1.26, -0.728, 4.366], [-2.518, 1.459, 4.368], [-3.778, 3.635, 4.371], [-3.777, -0.726, 4.365], [-1.256, 3.634, 4.373], [-5.038, 1.454, 4.369], [-5.034, -2.905, 5.916], [-1.258, -0.725, 5.906], [-2.518, 1.457, 5.908], [-3.783, 3.633, 5.915], [-3.784, -0.728, 5.91], [-1.252, 3.637, 5.918], [-5.043, 1.454, 5.916], [-3.779, 2.181, 6.418], [-2.522, -0.004, 6.403], [-2.517, 4.359, 6.41], [-0.008, 0.004, 6.421], [-1.256, 2.186, 6.417], [-5.033, 0.005, 6.432], [-3.781, -2.183, 6.427], [-2.522, -0.015, 7.958], [-3.779, 2.183, 7.99], [-2.517, 4.363, 8.002], [-1.267, 2.184, 8.011], [-0.016, -0.005, 8.017], [-3.774, -2.18, 8.024], [-5.032, 0.009, 8.039], [-1.282, 0.723, 8.455], [-2.518, -1.455, 8.465], [-3.754, 0.736, 8.457], [-2.526, 2.906, 8.475], [-5.041, 2.893, 8.482], [-1.262, 5.089, 8.486], [-5.035, -1.449, 8.493], [-2.586, 1.133, 10.421], [-2.617, 4.529, 10.528], [-5.358, 2.461, 10.741], [-4.761, -1.284, 10.774], [-3.934, 0.673, 13.235], [-1.431, 2.839, 13.427], [-0.78, -0.423, 13.462], [-3.224, -2.587, 13.458], [-3.276, 2.417, 16.126], [-5.792, 0.286, 16.089], [-5.104, -2.965, 16.205], [-2.647, -0.753, 16.122], [-4.544, -1.194, 18.862], [-2.017, 0.997, 18.763], [-2.626, 4.267, 18.851], [-5.196, 2.123, 18.869]]}, "structure_relaxed_in_r2scan": {"lattice_angstrom": [[-1.259, 6.541, 0.0], [-5.035, -4.361, 0.0], [-2.107, -3.985, 36.94]], "species": ["Sn", "Sn", "Sn", "Y", "Sn", "Y", "Sn", "Y", "C", "C", "C", "C", "C", "C", "C", "C", "C", "C", "C", "C", "C", "C", "C", "C", "C", "C", "C", "C", "C", "C", "C", "C", "C", "C", "C", "C", "C", "C", "C", "C", "C", "C", "C", "C", "C", "C", "C", "C", "C", "C", "C", "C", "C", "C", "C", "C", "C", "C", "C", "C", "C", "C", "C", "C", "C", "C", "C", "C", "C", "C", "C", "C", "C", "C", "C", "C", "C", "C", "C", "C", "C", "C", "C", "C", "C", "C", "C", "C", "C", "C", "C", "C", "C", "C", "C", "C", "C", "C", "C", "C", "C", "C", "C", "C", "C", "C", "C", "C", "C", "C", "C", "C", "C", "C", "C", "C", "C", "C", "C", "C", "C", "C", "C", "C", "C", "C", "C", "C", "C", "C", "C", "C", "C", "C", "C", "C", "C", "C", "C", "C", "C", "C", "C", "C", "C", "C", "C", "C", "Sn", "Y", "Sn", "Sn", "Y", "Sn", "Sn", "Sn", "Sn", "Sn", "Y", "Sn", "Sn", "Sn", "Y", "Sn"], "cartesian_positions_angstrom": [[-1.192, 1.356, -15.415], [-3.673, -0.833, -15.304], [-4.435, 2.544, -15.313], [-1.813, 4.548, -15.52], [-0.079, -0.065, -12.82], [-3.223, 1.046, -12.674], [-0.728, 3.266, -12.594], [-3.829, 4.321, -12.436], [-2.523, -0.028, -10.563], [-3.782, 2.219, -10.569], [-5.051, -0.008, -10.518], [-1.26, 6.545, -10.52], [-1.273, 2.192, -10.493], [-2.506, 4.36, -10.493], [-3.814, -2.172, -10.469], [-3.785, 0.728, -10.104], [-1.27, 0.722, -10.089], [-1.264, 5.094, -10.057], [-5.045, 2.914, -10.064], [-2.527, -1.454, -10.042], [-2.525, 2.916, -10.044], [-5.044, -1.454, -10.019], [-3.774, 0.731, -8.488], [-1.265, 0.726, -8.486], [-1.25, 5.089, -8.477], [-2.515, -1.461, -8.463], [-5.037, 2.907, -8.476], [-2.513, 2.909, -8.473], [-5.034, -1.452, -8.461], [-2.519, 1.457, -7.979], [-5.031, 1.456, -7.978], [-5.04, -2.91, -7.972], [-3.775, 3.627, -7.967], [-1.253, -0.728, -7.978], [-3.773, -0.725, -7.978], [-1.255, 3.634, -7.96], [-3.778, 3.634, -6.418], [-5.03, 1.452, -6.426], [-2.516, 1.448, -6.425], [-5.034, -2.91, -6.424], [-1.256, -0.729, -6.427], [-3.772, -0.724, -6.427], [-1.258, 3.638, -6.418], [-3.777, -2.179, -5.91], [-6.292, 2.178, -5.913], [-3.772, 2.178, -5.912], [-2.514, -0.004, -5.911], [-5.03, -0.001, -5.909], [-2.517, 4.36, -5.908], [-1.258, 2.18, -5.915], [-3.775, 2.178, -4.369], [-6.295, 2.182, -4.371], [-3.776, -2.182, -4.366], [-2.517, -0.0, -4.368], [-5.037, -0.002, -4.367], [-2.516, 4.361, -4.365], [-1.26, 2.179, -4.372], [-5.036, -1.456, -3.855], [-1.256, 5.091, -3.854], [-3.778, 0.724, -3.854], [-5.034, 2.904, -3.856], [-1.258, 0.727, -3.855], [-2.518, 2.905, -3.855], [-2.517, -1.454, -3.854], [-5.036, -1.454, -2.313], [-1.259, 5.088, -2.313], [-3.777, 0.727, -2.313], [-5.036, 2.907, -2.313], [-1.259, 0.727, -2.313], [-2.518, 2.907, -2.313], [-2.518, -1.454, -2.313], [-3.777, -0.727, -1.799], [-5.036, 1.454, -1.799], [-2.518, 1.454, -1.799], [-3.777, 3.634, -1.799], [-5.036, -2.907, -1.799], [-1.259, 3.634, -1.799], [-1.259, -0.727, -1.799], [-3.777, -0.727, -0.257], [-5.036, 1.454, -0.257], [-2.518, 1.454, -0.257], [-3.777, 3.634, -0.257], [-5.036, -2.907, -0.257], [-1.259, 3.634, -0.257], [-1.259, -0.727, -0.257], [-2.518, 0.0, 0.257], [-3.777, 2.18, 0.257], [-1.259, 2.18, 0.257], [-2.518, 4.361, 0.257], [-3.777, -2.18, 0.257], [-5.036, 0.0, 0.257], [-1.259, 6.541, 0.257], [-2.518, 0.0, 1.799], [-3.777, 2.18, 1.799], [-1.259, 2.18, 1.799], [-2.518, 4.361, 1.799], [-3.777, -2.18, 1.799], [-5.036, 0.0, 1.799], [-1.259, 6.541, 1.799], [-1.259, 0.727, 2.313], [-2.518, 2.907, 2.313], [-5.036, -1.454, 2.313], [-1.259, 5.088, 2.313], [-2.518, -1.454, 2.313], [-3.777, 0.727, 2.313], [-5.036, 2.907, 2.313], [-1.256, 0.722, 3.855], [-2.515, 2.904, 3.857], [-5.034, -1.455, 3.855], [-1.254, 5.087, 3.856], [-2.52, -1.454, 3.855], [-3.774, 0.728, 3.858], [-5.035, 2.904, 3.857], [-5.034, -2.909, 4.372], [-1.256, -0.734, 4.365], [-2.512, 1.452, 4.371], [-3.775, 3.634, 4.364], [-3.78, -0.728, 4.373], [-1.256, 3.634, 4.368], [-5.033, 1.452, 4.375], [-5.038, -2.904, 5.923], [-1.259, -0.728, 5.909], [-2.516, 1.455, 5.914], [-3.78, 3.64, 5.914], [-3.781, -0.728, 5.921], [-1.258, 3.634, 5.921], [-5.038, 1.454, 5.924], [-3.776, 2.189, 6.413], [-2.516, -0.005, 6.406], [-2.516, 4.36, 6.412], [-0.007, 0.002, 6.42], [-1.257, 2.185, 6.427], [-5.039, 0.0, 6.434], [-3.78, -2.184, 6.425], [-2.519, -0.006, 7.949], [-3.772, 2.18, 7.977], [-2.515, 4.363, 8.013], [-1.256, 2.188, 8.019], [-0.011, -0.003, 8.011], [-3.769, -2.188, 8.022], [-5.026, 0.009, 8.034], [-1.277, 0.728, 8.436], [-2.521, -1.445, 8.456], [-3.749, 0.738, 8.459], [-2.521, 2.901, 8.461], [-5.035, 2.889, 8.45], [-1.255, 5.096, 8.481], [-5.023, -1.452, 8.471], [-2.554, 1.053, 10.417], [-2.612, 4.434, 10.513], [-5.311, 2.338, 10.718], [-4.613, -1.271, 10.76], [-3.794, 0.687, 13.344], [-1.36, 2.859, 13.271], [-0.728, -0.514, 13.421], [-3.226, -2.61, 13.389], [-3.319, 2.393, 16.138], [-5.806, 0.292, 16.082], [-5.177, -2.93, 16.084], [-2.619, -0.808, 16.126], [-4.599, -1.242, 18.823], [-2.068, 0.979, 18.825], [-2.686, 4.277, 18.849], [-5.208, 2.066, 18.826]]}}], "notes_on_the_results": {"notes": ["the search could add or remove atoms at the chemical potentials given, as if from a reservoir, and the interface energy includes what that gained; had the two crystals been their only source, with pure elements left over, the same cells would give 3.14 J/m², or less if those elements reacted in turn"]}, "run_times": ["structure search with the learned potential PET-MAD, 2 runs (164 atoms): 1,446 to 1,453 s each on 16 vCPUs (AMD EPYC).", "r²SCAN relaxation in our DFT code, 2 runs (164 atoms): 193 to 256 s each on 16 vCPUs (AMD EPYC, Intel Xeon).", "r²SCAN single point in our DFT code (164 atoms): 386 s on 16 vCPUs (AMD EPYC).", "r²SCAN single point in our DFT code (164 atoms): 161 s on 16 vCPUs (AMD EPYC)."]}